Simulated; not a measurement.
{"formula": "Tl2Pt(CN)4", "space_group": "P2_1/c", "property": "refractive index and optical absorption", "method": {"name": "r²SCAN by independent particles, moved to HSE06's gap, without excitons, local fields, phonons or spin–orbit coupling", "program": "dft", "known_error": "In our tests on 54 crystals with direct gaps over 1.2 eV, it missed the refractive index measured below the gap by 3% on average, while Abbe numbers were about a quarter too high, and absorption near the edge was often only half the measured."}, "notes": ["The onsets share the error of HSE06's gap. In our tests on nine compounds of Pd, Pt or Ir without moments, none an oxide, fluoride or chloride, HSE06 missed the measured gap by 0.3 eV on average, either way.", "Coordinates of k are in the reciprocal axes of the conventional cell.", "The remaining notes are on the crystal's structure and ground state.", "The gap in r²SCAN is typically 20 to 30% too narrow, by our tests.", "With spin–orbit coupling a gap in r²SCAN is usually too narrow, so it needn't be nearer the real one than the gap without."], "caution": "Some of these results are doubtful; see the notes after them.", "values": {"refractive_index_at_long_wavelengths": 2.03, "electronic_permittivity": 4.1, "refractive_index_at_589_nm": 2.12, "refractive_index_at_589_nm_by_polarisation": {"perpendicular to the bc plane": 2.07, "along c": 2.11, "along b": 2.18}, "birefringence_at_long_wavelengths": 0.056, "birefringence_at_589_nm": 0.104, "abbe_number": 13, "onset_of_direct_absorption_at_1_per_μm_eV": 3.5, "onset_above_band_gap_eV": 0.13, "onset_of_direct_absorption_at_10_per_μm_eV": 3.55, "direct_absorption_at_589_nm_per_μm": 0, "efficiency_of_an_ideal_solar_cell_0.5_μm_thick_by_direct_absorption_percent": 1.2}, "structure": {"cell": {"a": 6.394, "b": 7.329, "c": 9.937, "beta": 112.23}, "sites": [["Tl", "4e", 0.3088, 0.1482, 0.5801], ["Pt", "2a", 0, 0, 0], ["C", "4e", 0.005, 0.4997, 0.7009], ["C", "4e", 0.2674, 0.663, 0.5636], ["N", "4e", 0.0084, 0.0005, 0.3187], ["N", "4e", 0.4238, 0.7405, 0.1029]], "relaxed_in": "r²SCAN", "starting_structure": "a measured one from the Crystallography Open Database"}, "ground_state": {"method": "r²SCAN", "program": "dft", "energy_above_hull_meV_per_atom": 175, "magnetic_order": "none"}, "notes_on_the_results": {"notes": ["Every transition is moved up by 0.57 eV, which makes the least direct gap 3.50 eV, as in HSE06. The band gap in HSE06 is 3.37 eV, and without phonons nothing is absorbed between the two.", "The transition across r²SCAN's least direct gap, at the zone-boundary point k = (0, 0.5, 0.5), is allowed: its Kane energy 2|p|²/m is 2.51 eV, as a mean over polarisations. Several states lie at each end, and the Kane energy is summed over those at one end.", "The polarisations' onsets lie close together: their spread, from where one reaches 1 per μm to where all do, is 0.02 eV.", "Up to 10 eV, the mean ε₂, smoothed by 0.1 eV, has peaks of 3.7 at 4.2 eV, 2.6 at 5.0 eV and 6.2 at 8.1 eV.", "Spin–orbit coupling, which is left out, narrows the least direct gap by 0.28 eV, and may move the onsets by as much."]}, "run_times": {"this_property": ["HSE06 single point with band energies (22 atoms, 24 k-points, bands at 5 k-points): 24 s on 16 vCPUs (AMD EPYC).", "r²SCAN single point with independent-particle optics (22 atoms, 40 k-points, 174 bands, k·p interpolation between the k-points): 95 s on 4 vCPUs (AMD EPYC).", "r²SCAN single point with independent-particle optics (22 atoms, 40 k-points, 1 k-point for the optics, 50 empty bands): 33 s on 4 vCPUs (AMD EPYC).", "Together these used 15 vCPU-minutes."]}}